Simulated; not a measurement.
{"formula": "CsLuGeSe3", "space_group": "P2_1/m", "property": "spin–orbit splittings at the band edges", "method": {"name": "r²SCAN with spin–orbit coupling", "program": "dft", "known_error": "In our tests on 11 semiconductors with no atom heavier than tellurium, r²SCAN's split-off energies were typically 5% under the measured ones (in Carrier and Wei, arXiv:cond-mat/0403409), while its gaps are usually too narrow, and its spin splittings have had only one test against measurement (Sakano et al., arXiv:1205.3005)."}, "notes": ["The bands, and so the gap, were made self-consistent with spin–orbit coupling, with no atom moved.", "The crystal has an inversion, which with time reversal keeps every level twofold, so no band's spins are split.", "Coordinates of k are in the reciprocal axes of the conventional cell.", "The remaining notes are on the crystal's structure and ground state.", "The gap in r²SCAN+rVV10 is typically 20 to 30% too narrow, by our tests."], "structure": {"cell": {"a": 9.043, "b": 3.983, "c": 11.304, "beta": 113.27}, "sites": [["Cs", "2e", 0.228, 0.25, 0.2746], ["Lu", "2e", 0.6283, 0.25, 0.1552], ["Ge", "2e", 0.1262, 0.25, 0.5576], ["Se", "2e", 0.1303, 0.25, 0.7748], ["Se", "2e", 0.6031, 0.25, 0.9036], ["Se", "2e", 0.6736, 0.25, 0.4181]], "relaxed_in": "r²SCAN+rVV10", "starting_structure": "a calculated one from the Open Quantum Materials Database"}, "values": {"r²SCAN_gap_without_the_coupling_eV": 1.23, "r²SCAN_gap_with_the_coupling_eV": 1.21, "valence_top_at": "near k = (0, 0.09, 0.01)", "conduction_bottom_at": "near k = (0.04, 0, 0.17)", "valence_spin_splitting_meV": 0, "valence_spin_splitting_coefficient_α_eV_Å": 0, "conduction_spin_splitting_meV": 0, "conduction_spin_splitting_coefficient_α_eV_Å": 0}, "ground_state": {"method": "r²SCAN+rVV10", "program": "dft", "energy_above_hull_meV_per_atom": 15, "magnetic_order": "none"}, "notes_on_the_results": {"notes": ["Without the coupling, neither edge is a threefold level that lies clear of the other bands, so no split-off energy is given."]}, "run_times": {"this_property": ["r²SCAN single point, 2 runs (12 atoms): 16 s (30 k-points) and 37 s (120 k-points) on 4 vCPUs (Intel Xeon).", "r²SCAN single point with band energies (12 atoms, 30 k-points, bands at 69 k-points): 34 s on 16 vCPUs (Intel Xeon).", "r²SCAN single point with band energies, 2 runs (12 atoms, 30 k-points): 24 s (bands at 40 k-points) and 25 s (bands at 30 k-points) on 4 vCPUs (Intel Xeon).", "r²SCAN+SOC single point with band energies (12 atoms, 30 k-points, with a search for the band edges over many further k-points): 22 s on 16 vCPUs (AMD EPYC).", "Together these used 22 vCPU-minutes."]}}